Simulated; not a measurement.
{"formula": "CaMg5As4", "space_group": "P-3m1", "property": "elastic stiffness", "method": {"name": "r²SCAN, from the stresses under strains of about 1% with the atoms relaxed, at 0 K", "program": "dft", "known_error": "In our tests of r²SCAN on semiconductors and insulators without moments, the bulk modulus was typically 6% from the measured one (167 crystals), and the shear modulus 4%, mostly too high (57)."}, "notes": ["The constants are the independent ones, in Voigt's notation, with x along a and y in the plane of a and b.", "The first three moduli are a polycrystal's, as Hill's means of Reuss's and Voigt's bounds, and they give the sound speeds and the Debye temperature. The hydrostatic bulk modulus is a single crystal's, in the limit of zero pressure. The minimum conductivity is Cahill's estimate of what vibrations alone would carry in the same solid fully disordered, at high temperature, and isn't the crystal's.", "An elastically stable crystal can still have unstable vibrations.", "The remaining notes are on the crystal's structure and ground state.", "The gap in r²SCAN is typically 20 to 30% too narrow, by our tests."], "structure": {"cell": {"a": 4.304, "c": 13.853}, "sites": [["Ca", "1a", 0, 0, 0], ["Mg", "1b", 0, 0, 0.5], ["Mg", "2d", "1/3", "2/3", 0.1895], ["Mg", "2d", "1/3", "2/3", 0.6726], ["As", "2d", "1/3", "2/3", 0.3873], ["As", "2d", "1/3", "2/3", 0.8703]], "relaxed_in": "r²SCAN", "starting_structure": "a calculated one, made by putting other elements into a structure from the Materials Project or the Crystallography Open Database and relaxing it with the learned potential PET-OMat"}, "values": {"bulk_modulus_GPa": 56.7, "shear_modulus_GPa": 31.9, "young_modulus_GPa": 80.7, "poisson_ratio": 0.26, "elastically_stable": true, "elastic_constants_GPa": {"C11": 108, "C12": 45.3, "C13": 26.9, "C33": 98.9, "C44": 32.4, "C14": -10.6}, "density_g_per_cm3": 3.45, "hydrostatic_bulk_modulus_GPa": 56.4, "bulk_modulus_bounds_GPa": [56.4, 57.1], "shear_modulus_bounds_GPa": [30.2, 33.7], "universal_anisotropy_index": 0.59, "bulk_over_shear_modulus": 1.78, "young_moduli_along_x_y_z_GPa": [79.8, 79.8, 89.5], "linear_compressibilities_along_x_y_z_per_TPa": [5.24, 5.24, 7.26], "longitudinal_sound_speed_km_per_s": 5.37, "transverse_sound_speed_km_per_s": 3.04, "mean_sound_speed_km_per_s": 3.38, "debye_temperature_K": 358, "minimum_lattice_thermal_conductivity_W_per_m_K": 0.81}, "ground_state": {"method": "r²SCAN", "program": "dft", "energy_above_hull_meV_per_atom": 17, "magnetic_order": "none"}, "run_times": {"this_property": ["r²SCAN relaxation in a fixed cell for the elastic constants, 5 runs (10 atoms, 144 k-points): from 6 s (2 steps) to 14 s (4 steps) on 16 vCPUs (AMD EPYC), summing to 52 s."]}}